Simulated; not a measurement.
{"formula": "Y2FeCrO6", "space_group": "P2_1/c", "property": "Raman spectrum", "method": {"name": "harmonic modes at Γ, from force constants by displacements in r²SCAN+U, and Raman tensors by perturbation theory in PBEsol, with Placzek's formula for a powder's areas at 532 nm and 300 K, off resonance", "program": "The DFT code, with our own scripts for the modes, their symmetries and their areas", "known_error": "In our tests on 11 magnets with a gap, ten of them with a U, half of 62 measured Raman lines were met within 1.2%, and nine in ten within 3.8%."}, "notes": ["Strongest means of largest area. Widths aren't calculated, and a narrow line may stand taller.", "At third order the DFT code takes a magnet only in a GGA without a U, whose gap is usually far too narrow, and the response may then be several times too large. So the lines' areas, the permittivity and any longitudinal frequency are unsettled, and nothing that rests on them counts as a value.", "Only a few kinds of bond are examined in naming a mode's motion, so it may also stretch others.", "Scattering by magnons is left out.", "The remaining notes are on the crystal's structure and ground state.", "In our tests on oxides, the gap in r²SCAN with a U missed measured ones by 0.5 eV on average, and was about as often too wide as too narrow.", "r²SCAN+U can choose the wrong magnetic order, or give one to a crystal that really has none."], "caution": "Some of these results are doubtful; see the notes after them.", "structure": {"cell": {"a": 5.266, "b": 5.569, "c": 9.229, "beta": 124.71}, "sites": [["Y", "4e", 0.2683, 0.0682, 0.7498], ["Fe", "2a", 0, 0, 0], ["Cr", "2d", 0.5, 0, 0.5], ["O", "4e", 0.1419, 0.0392, 0.2523], ["O", "4e", 0.2513, 0.6948, 0.0563], ["O", "4e", 0.3671, 0.1991, 0.057]], "relaxed_in": "r²SCAN+U (U = 2.5 eV on Fe and 1 eV on Cr)", "starting_structure": "a calculated one from the Materials Project"}, "values": {"lines_allowed_by_symmetry": 24, "strongest_line_cm-1": null, "strongest_line_percent_of_area": null, "strongest_line_efficiency_1e-9_per_cm_per_sr": null, "total_efficiency_1e-9_per_cm_per_sr": null, "lines": [{"frequency_cm-1": 146, "symmetry": "Bg", "area_percent_of_strongest": null, "kinetic_energy_and_motion": "Y 95%"}, {"frequency_cm-1": 150, "symmetry": "Ag", "area_percent_of_strongest": null, "kinetic_energy_and_motion": "Y 94%"}, {"frequency_cm-1": 164, "symmetry": "Ag", "area_percent_of_strongest": null, "kinetic_energy_and_motion": "Y 90%"}, {"frequency_cm-1": 178, "symmetry": "Ag", "area_percent_of_strongest": null, "kinetic_energy_and_motion": "Y 76%, O 24%"}, {"frequency_cm-1": 179, "symmetry": "Bg", "area_percent_of_strongest": null, "kinetic_energy_and_motion": "Y 64%, O 36%"}, {"frequency_cm-1": 216, "symmetry": "Bg", "area_percent_of_strongest": null, "kinetic_energy_and_motion": "Y 95%"}, {"frequency_cm-1": 262, "symmetry": "Bg", "area_percent_of_strongest": null, "kinetic_energy_and_motion": "O 78%, Y 22%"}, {"frequency_cm-1": 276, "symmetry": "Ag", "area_percent_of_strongest": null, "kinetic_energy_and_motion": "O 75%, Y 25%"}, {"frequency_cm-1": 313, "symmetry": "Bg", "area_percent_of_strongest": null, "kinetic_energy_and_motion": "O 95%"}, {"frequency_cm-1": 322, "symmetry": "Ag", "area_percent_of_strongest": null, "kinetic_energy_and_motion": "O 91%"}, {"frequency_cm-1": 340, "symmetry": "Ag", "area_percent_of_strongest": null, "kinetic_energy_and_motion": "O 98%"}, {"frequency_cm-1": 356, "symmetry": "Bg", "area_percent_of_strongest": null, "kinetic_energy_and_motion": "O 95%"}, {"frequency_cm-1": 398, "symmetry": "Bg", "area_percent_of_strongest": null, "kinetic_energy_and_motion": "O 92%"}, {"frequency_cm-1": 424, "symmetry": "Ag", "area_percent_of_strongest": null, "kinetic_energy_and_motion": "O 97%"}, {"frequency_cm-1": 454, "symmetry": "Ag", "area_percent_of_strongest": null, "kinetic_energy_and_motion": "O 99%"}, {"frequency_cm-1": 471, "symmetry": "Ag", "area_percent_of_strongest": null, "kinetic_energy_and_motion": "O 100%"}, {"frequency_cm-1": 475, "symmetry": "Bg", "area_percent_of_strongest": null, "kinetic_energy_and_motion": "O 99%; stretches Fe–O"}, {"frequency_cm-1": 508, "symmetry": "Bg", "area_percent_of_strongest": null, "kinetic_energy_and_motion": "O 99%"}, {"frequency_cm-1": 509, "symmetry": "Ag", "area_percent_of_strongest": null, "kinetic_energy_and_motion": "O 100%; stretches Cr–O"}, {"frequency_cm-1": 522, "symmetry": "Ag", "area_percent_of_strongest": null, "kinetic_energy_and_motion": "O 100%; stretches Cr–O"}, {"frequency_cm-1": 543, "symmetry": "Bg", "area_percent_of_strongest": null, "kinetic_energy_and_motion": "O 100%"}, {"frequency_cm-1": 641, "symmetry": "Bg", "area_percent_of_strongest": null, "kinetic_energy_and_motion": "O 97%; stretches Cr–O and Fe–O"}, {"frequency_cm-1": 651, "symmetry": "Bg", "area_percent_of_strongest": null, "kinetic_energy_and_motion": "O 100%; stretches Fe–O and Cr–O"}, {"frequency_cm-1": 673, "symmetry": "Ag", "area_percent_of_strongest": null, "kinetic_energy_and_motion": "O 100%; stretches Cr–O and Fe–O"}], "optical_modes_by_where_symmetry_allows_them": {"Raman": "12Ag + 12Bg", "infrared": "17Au + 16Bu"}, "mean_electronic_permittivity_in_PBEsol": null}, "ground_state": {"method": "r²SCAN+U", "program": "dft", "energy_above_hull_meV_per_atom": 6, "magnetic_order": "ferrimagnetic"}, "notes_on_the_results": {"notes": ["By the unsettled areas, the line of largest area, at 673 cm⁻¹ and of symmetry Ag, has an efficiency of 232388 × 10⁻⁹ per cm and steradian, and 65% of the area of all the lines. Together, they have 355674 × 10⁻⁹ per cm and steradian.", "In the vibration at 673 cm⁻¹, with the largest move of an atom taken as 0.1 Å, the first-order changes of length include +0.09 to +0.10 Å for Cr–O (1.98 to 2.00 Å long), −0.09 to −0.08 Å for Fe–O (2.01 to 2.03 Å long) and −0.03 to +0.03 Å for Y–O (2.23 to 2.68 Å long, and changing most at 2.28).", "For the three strongest lines by the unsettled areas, the sites with at least 15% of the kinetic energy are: O1 (37%), O2 (32%) and O3 (31%) in the Ag line at 673 cm⁻¹; O1 (37%), O2 (33%) and O3 (30%) in the Bg line at 508 cm⁻¹; O2 (61%) and O1 (35%) in the Ag line at 509 cm⁻¹. An element's sites are numbered in the structure's order.", "With a least direct gap of only 0.33 eV in PBEsol, the Raman strengths are rough, and in our test a gap of 1.2 eV gave ZnO the wrong strongest line. They grow fast as a gap narrows, so any error in the gap shows in them, and a laser of 2.33 eV that is near the real gap, or above it, gives other strengths, by resonance.", "A separate calculation of its harmonic spectrum, by frozen waves, found no imaginary mode at its own wavevectors."]}, "run_times": {"this_property": ["r²SCAN+U finite-difference Γ-point phonons with their ground state (20 atoms, 72 k-points, spin-polarised): 7.8 min on 16 vCPUs (Intel Xeon).", "PBEsol single point (20 atoms, 48 k-points, spin-polarised): 17 s on 4 vCPUs (Intel Xeon).", "PBEsol single point (20 atoms, 200 k-points, spin-polarised): 51 s on 16 vCPUs (Intel Xeon).", "PBEsol DFPT Raman tensors and χ⁽²⁾ with their ground state (20 atoms, 60 k-points, 960-point k-mesh for the field's response in a reduced basis, spin-polarised): 3.0 h on 32 vCPUs (Intel Xeon).", "PBEsol single point with band energies, 3 runs (20 atoms, 200 k-points, spin-polarised): from 18 s (bands at 30 k-points) to 47 s (bands at 183 k-points) on 16 vCPUs (Intel Xeon), summing to 87 s.", "Together these used 100 vCPU-hours."]}}